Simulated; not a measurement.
{"material": "W(110) on Nb₂C(01−11) (anti-CdI₂ structure)", "family": "metal films on conducting carbides and nitrides", "design": {"metal": "W(110)", "substrate": "Nb2C(01-11)"}, "interface": "W(110) on Nb₂C(01−11) (anti-CdI₂ structure)", "metal_structure": "bcc", "model": "A clean film on a clean face, at 0 K. It is strained to a common cell with at least six of its atoms to a layer, and never to a smaller one or a multiple of that, even where the two lattices match, so it usually meets the face at many different sites. The work of adhesion is the work to part them, or twice the metal's surface energy if that is less. The contact angle follows from it by the Young–Dupré equation.", "method": "r²SCAN+rVV10 with PAW at 450 eV, in the DFT code. The learned potential PET-MAD searched for the face's reconstruction and the film's placing, and DFT relaxed the lowest that it found, with the ceramic's lower half held and the film's outer layers rigid. There is no dipole correction. Each material's crystal and surface energy, and an insulator's band edges, were calculated once beforehand, and aren't among this design's timed runs.", "check_against_measurements": {"summary": "The work of adhesion was compared with published wetting, mostly read at second hand (Samsonov 1980, Xiao 1996, Nicholas 1998, Frage 2002, and others). Nearly all is of liquid drops, whose works were divided by 0.78, the median ratio of the liquids' measured tensions to the calculated surface energies. Only six pairs on these crystals were scored, too few for a verdict. Changes between Ag, Cu, Co and Ni on TiN were 0.89 J/m² off, against 1.68 for predicting none. The one change of substrate was 2.7 J/m² off, against a single doubtful angle for Co on ZrN, so the least change is supported only for a change of metal. On TiN and TiC, Ag, Cu, Co and Sn came out 0.5 to 1.2 J/m² too high. Pairs that reacted in the laboratory or were disputed were left out, though some are allowed here, such as Co on TiC. The angle was not scored, and the height is unchecked. Those six are all on the rock salt structure. Two that were found later, Cu on Mo₂C and Ag on Ti₂SnC, were missed by 0.1 and 0.2 J/m². The second was calculated to wet fully, so its value is just twice silver's surface energy. The other structures are unchecked, as are films of Sb, Bi and compounds.", "properties": {"work of adhesion": {"bar": "missed, with an error in a change of 1.30 J/m² where at most 0.45 was allowed, on 4 independent changes where 8 were needed", "least_change_taken_as_resolved": "1.5 J/m²"}}}, "work_of_adhesion_J_per_m2": 4.87, "work_to_part_J_per_m2": 4.87, "work_to_part_before_sides_relax_J_per_m2": 5.44, "work_to_part_by_PET_MAD_J_per_m2": 4.24, "given_back_as_sides_relax_J_per_m2": {"film": 0.23, "ceramic": 0.34}, "contact_angle_degrees": 76, "metal_surface_energy_J_per_m2": 3.91, "ceramic_surface_energy_mean_of_both_faces_J_per_m2": 2.74, "first_layer_above_highest_ceramic_atom_angstrom": 1.84, "first_layer_to_nearest_ceramic_atom": {"W–Nb": {"least_angstrom": 2.56, "mean_angstrom": 2.71, "film_atoms": 12, "film_atoms_near_the_least": 11, "near_means_within_angstrom": 0.35}, "W–C": {"least_angstrom": 2.22, "mean_angstrom": 2.74, "film_atoms": 12, "film_atoms_near_the_least": 8, "near_means_within_angstrom": 0.35}}, "in_the_top_angstrom_of_a_cell_of_the_bare_face": "1 C and 2 Nb", "area_angstrom2": 88.5, "film_principal_strains": [0.034, 0.0095], "angle_as_laid_between_film_shortest_in_plane_bond_and_face_shortest_repeat_degrees": 19.9, "k_mesh": [3, 3, 1], "crystals": ["Nb₂C is indexed in P-3m1, with a = 3.127 Å, c = 4.972 Å, as DFT relaxed it. It started from the Materials Project's entry mp-2318, which PET-MAD relaxed first."], "structure_relaxed_by_PET_MAD": {"cell_angstrom": [[-7.817, -5.661, 0.0], [7.817, -5.661, 0.0], [0.0, 0.0, 27.194]], "elements": ["Nb", "Nb", "Nb", "Nb", "Nb", "C", "C", "C", "C", "C", "Nb", "Nb", "Nb", "Nb", "Nb", "Nb", "Nb", "Nb", "Nb", "Nb", "C", "C", "C", "C", "C", "Nb", "Nb", "Nb", "Nb", "Nb", "Nb", "Nb", "Nb", "Nb", "Nb", "C", "C", "C", "C", "C", "Nb", "Nb", "Nb", "Nb", "Nb", "Nb", "Nb", "Nb", "Nb", "Nb", "C", "C", "C", "C", "C", "Nb", "Nb", "Nb", "Nb", "Nb", "W", "W", "W", "W", "W", "W", "W", "W", "W", "W", "W", "W", "W", "W", "W", "W", "W", "W", "W", "W", "W", "W", "W", "W", "W", "W", "W", "W", "W", "W", "W", "W", "W", "W", "W", "W", "W", "W", "W", "W", "W", "W", "W", "W", "W", "W", "W", "W"], "positions_angstrom": [[-3.127, -4.595, 5.521], [-0.0, -4.595, 5.521], [3.126, -4.595, 5.521], [-6.254, -4.595, 5.521], [6.253, -4.595, 5.521], [3.127, -8.785, 5.5], [-1.564, -3.123, 5.5], [1.563, -3.123, 5.5], [-0.0, -8.785, 5.5], [-3.127, -8.785, 5.5], [4.691, -7.304, 5.826], [0.0, -1.643, 5.826], [-4.69, -7.304, 5.826], [1.564, -7.304, 5.826], [-1.563, -7.304, 5.826], [3.127, -8.972, 7.8], [-1.563, -3.311, 7.8], [1.564, -3.311, 7.8], [0.0, -8.972, 7.8], [-3.126, -8.972, 7.8], [4.69, -7.437, 7.972], [0.0, -1.775, 7.972], [-4.69, -7.437, 7.972], [1.564, -7.437, 7.972], [-1.563, -7.437, 7.972], [3.127, -5.909, 8.168], [6.254, -5.909, 8.168], [-6.254, -5.909, 8.168], [0.0, -5.909, 8.168], [-3.127, -5.909, 8.168], [4.688, -7.679, 10.155], [-0.014, -2.0, 10.15], [-4.684, -7.661, 10.16], [1.579, -7.684, 10.132], [-1.563, -7.662, 10.15], [3.126, -6.163, 10.362], [6.237, -6.148, 10.361], [-6.266, -6.161, 10.366], [0.012, -6.167, 10.354], [-3.126, -6.152, 10.368], [-4.699, -4.672, 10.555], [-1.553, -4.671, 10.58], [1.565, -4.655, 10.498], [-0.016, -10.326, 10.593], [4.67, -4.632, 10.503], [3.152, -6.336, 12.608], [6.153, -6.306, 12.575], [-6.296, -6.418, 12.573], [0.091, -6.406, 12.548], [-3.095, -6.28, 12.61], [-4.708, -4.826, 12.951], [-1.533, -4.796, 13.107], [1.576, -4.865, 12.718], [-0.08, -10.504, 13.135], [4.659, -4.749, 12.72], [-3.134, -3.231, 12.758], [0.08, -3.326, 12.774], [3.086, -3.3, 12.799], [1.502, -9.043, 12.774], [-1.686, -8.873, 12.763], [1.708, -5.206, 14.9], [-3.328, -10.176, 14.935], [-0.626, -9.144, 15.089], [1.825, -7.969, 15.103], [4.415, -7.22, 15.087], [-0.654, -11.992, 15.048], [1.842, -10.944, 15.044], [4.347, -10.133, 15.057], [6.861, -9.085, 15.12], [1.794, -13.792, 15.111], [-3.399, -7.386, 15.092], [-0.974, -6.242, 15.002], [0.481, -4.394, 17.251], [-4.719, -9.146, 17.25], [-2.098, -8.203, 17.255], [0.493, -7.174, 17.255], [3.117, -6.24, 17.244], [-2.087, -10.999, 17.249], [0.526, -10.033, 17.27], [3.112, -9.098, 17.267], [5.692, -8.163, 17.281], [0.508, -12.883, 17.277], [3.1, -11.951, 17.267], [5.687, -11.028, 17.268], [1.802, -5.338, 19.458], [-3.41, -10.055, 19.458], [-0.804, -9.112, 19.458], [1.802, -8.168, 19.458], [4.407, -7.225, 19.458], [-0.804, -11.942, 19.458], [1.802, -10.999, 19.458], [4.407, -10.055, 19.458], [7.013, -9.112, 19.458], [1.802, -13.83, 19.458], [-3.41, -7.225, 19.458], [-0.804, -6.281, 19.458], [0.499, -4.394, 21.694], [-4.713, -9.112, 21.694], [-2.107, -8.168, 21.694], [0.499, -7.225, 21.694], [3.104, -6.281, 21.694], [-2.107, -10.999, 21.694], [0.499, -10.055, 21.694], [3.104, -9.112, 21.694], [5.71, -8.168, 21.694], [0.499, -12.886, 21.694], [3.104, -11.942, 21.694], [5.71, -10.999, 21.694]]}, "structure_relaxed_by_DFT": {"cell_angstrom": [[-7.817, -5.661, 0.0], [7.817, -5.661, 0.0], [0.0, 0.0, 27.194]], "elements": ["Nb", "Nb", "Nb", "Nb", "Nb", "C", "C", "C", "C", "C", "Nb", "Nb", "Nb", "Nb", "Nb", "Nb", "Nb", "Nb", "Nb", "Nb", "C", "C", "C", "C", "C", "Nb", "Nb", "Nb", "Nb", "Nb", "Nb", "Nb", "Nb", "Nb", "Nb", "C", "C", "C", "C", "C", "Nb", "Nb", "Nb", "Nb", "Nb", "Nb", "Nb", "Nb", "Nb", "Nb", "C", "C", "C", "C", "C", "Nb", "Nb", "Nb", "Nb", "Nb", "W", "W", "W", "W", "W", "W", "W", "W", "W", "W", "W", "W", "W", "W", "W", "W", "W", "W", "W", "W", "W", "W", "W", "W", "W", "W", "W", "W", "W", "W", "W", "W", "W", "W", "W", "W", "W", "W", "W", "W", "W", "W", "W", "W", "W", "W", "W", "W"], "positions_angstrom": [[-3.127, -4.595, 5.521], [-0.0, -4.595, 5.521], [3.126, -4.595, 5.521], [-6.254, -4.595, 5.521], [6.253, -4.595, 5.521], [3.127, -8.785, 5.5], [-1.564, -3.123, 5.5], [1.563, -3.123, 5.5], [-0.0, -8.785, 5.5], [-3.127, -8.785, 5.5], [4.691, -7.304, 5.826], [0.0, -1.643, 5.826], [-4.69, -7.304, 5.826], [1.564, -7.304, 5.826], [-1.563, -7.304, 5.826], [3.127, -8.972, 7.8], [-1.563, -3.311, 7.8], [1.564, -3.311, 7.8], [0.0, -8.972, 7.8], [-3.126, -8.972, 7.8], [4.69, -7.437, 7.972], [0.0, -1.775, 7.972], [-4.69, -7.437, 7.972], [1.564, -7.437, 7.972], [-1.563, -7.437, 7.972], [3.127, -5.909, 8.168], [6.254, -5.909, 8.168], [-6.254, -5.909, 8.168], [0.0, -5.909, 8.168], [-3.127, -5.909, 8.168], [4.689, -7.646, 10.148], [-0.022, -1.974, 10.154], [-4.687, -7.64, 10.156], [1.58, -7.656, 10.148], [-1.57, -7.63, 10.151], [3.129, -6.128, 10.346], [6.238, -6.11, 10.337], [-6.266, -6.124, 10.341], [0.008, -6.126, 10.335], [-3.13, -6.117, 10.351], [-4.703, -4.636, 10.571], [-1.56, -4.625, 10.568], [1.569, -4.621, 10.508], [-0.011, -10.288, 10.576], [4.67, -4.593, 10.501], [3.149, -6.298, 12.576], [6.154, -6.244, 12.535], [-6.308, -6.398, 12.543], [0.085, -6.359, 12.519], [-3.076, -6.232, 12.582], [-4.694, -4.804, 12.949], [-1.535, -4.756, 13.16], [1.595, -4.836, 12.711], [-0.061, -10.505, 13.186], [4.658, -4.705, 12.709], [-3.118, -3.181, 12.724], [0.094, -3.289, 12.746], [3.096, -3.254, 12.793], [1.503, -9.025, 12.757], [-1.659, -8.844, 12.744], [1.732, -5.208, 14.898], [-3.34, -10.138, 14.933], [-0.61, -9.145, 15.069], [1.849, -7.959, 15.063], [4.44, -7.201, 15.042], [-0.675, -12.008, 15.015], [1.856, -10.942, 15.016], [4.363, -10.107, 15.019], [6.893, -9.086, 15.095], [1.796, -13.773, 15.079], [-3.396, -7.373, 15.047], [-0.961, -6.234, 14.988], [0.498, -4.386, 17.21], [-4.706, -9.129, 17.21], [-2.087, -8.189, 17.217], [0.496, -7.17, 17.207], [3.122, -6.238, 17.198], [-2.071, -10.985, 17.192], [0.546, -10.032, 17.236], [3.125, -9.092, 17.224], [5.699, -8.146, 17.231], [0.519, -12.876, 17.222], [3.117, -11.932, 17.226], [5.696, -11.012, 17.22], [1.813, -5.325, 19.411], [-3.399, -10.043, 19.411], [-0.793, -9.1, 19.411], [1.813, -8.156, 19.411], [4.419, -7.212, 19.411], [-0.793, -11.93, 19.411], [1.813, -10.987, 19.411], [4.419, -10.043, 19.411], [7.024, -9.1, 19.411], [1.813, -13.817, 19.411], [-3.399, -7.212, 19.411], [-0.793, -6.269, 19.411], [0.51, -4.382, 21.646], [-4.702, -9.1, 21.646], [-2.096, -8.156, 21.646], [0.51, -7.212, 21.646], [3.116, -6.269, 21.646], [-2.096, -10.987, 21.646], [0.51, -10.043, 21.646], [3.116, -9.1, 21.646], [5.722, -8.156, 21.646], [0.51, -12.874, 21.646], [3.116, -11.93, 21.646], [5.722, -10.987, 21.646]]}, "notes_on_the_results": {"warnings": ["The ceramic's top, from which the height is taken, is at its highest C, and 0.37 Å above the bare face's. Of the atoms in its outer 1 Å, 3 of 5 C have risen by 0.13 to 0.37 Å and 2 of 5 C have sunk by 0.10 to 0.11 Å. The rest have kept their heights within 0.1 Å."]}, "run_times": ["search of a film's placings with PET-MAD (108 atoms): 84 s on 16 vCPUs (AMD EPYC).", "r²SCAN+rVV10 relaxation of a slab, 5 runs (48 to 108 atoms): 35 to 347 s each on 16 vCPUs (AMD EPYC)."]}